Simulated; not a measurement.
{"formula": "Na2Ga2GeS6", "space_group": "Fdd2", "property": "the gap in a hybrid that is tuned to an exact condition in this crystal", "method": {"name": "an optimally tuned hybrid, starting from the crystal as relaxed in r²SCAN", "program": "Our DFT code; Quantum ESPRESSO 7.5 and the patched development version 8.0dev_s227 for the tuning; Wannier90 4.0.3", "run_in": "an optimally tuned hybrid with spin–orbit coupling", "in_general": "It is a PBE-based variant of Wing et al.'s hybrid (arXiv:2012.03278). Exact exchange has a share 1/ε∞ at long range. At short range it is tuned until removing an electron from a valence Wannier function costs its level's depth. Elements beyond Ni bring spin–orbit coupling. On 16 simple solids' measured cells, ours missed measured gaps by 0.13 eV on average, 0.4 at worst, allowing for omitted zero-point motion. Quantum ESPRESSO gives the energies, Wannier90 the function, pydefect the images' term and our DFT code the bands. Our own scripts find the share and the function's level and spread, and take spin–orbit coupling and off-mesh edges from a simpler hybrid.", "caveats": ["With r²SCAN's permittivity in place of a hybrid's, this version's gaps lay 0.1 eV under the published method's on average in 16 solids, and 0.3 eV under at most."]}, "notes": ["The crystal as relaxed in r²SCAN was calculated, with no atom moved, in a hybrid based on PBE whose share of exact exchange changes smoothly with the distance between electrons, from one value to another, and is half-way at 1.3 Å. That distance, set by a range parameter of 0.2 per bohr, is held fixed. Quantum ESPRESSO and Wannier90 tuned the share, and our DFT code gave the bands.", "The share at short range was tuned on a Wannier function of the topmost isolated valence bands (18 per formula unit), the one whose mean level was highest in a first trial. Its centre is at S, and its spread is 1.96 Å²."], "structure": {"cell": {"a": 12.588, "b": 22.667, "c": 7.322}, "sites": [["Na", "16b", 0.0834, 0.2049, 0], ["Ga", "16b", 0.1092, 0.1171, 0.538], ["Ge", "8a", 0, 0, 0.2536], ["S", "16b", 0.0502, 0.4251, 0.5806], ["S", "16b", 0.0643, 0.3612, 0.0689], ["S", "16b", 0.1109, 0.2735, 0.6763]], "relaxed_in": "r²SCAN", "starting_structure": "a measured one from the Crystallography Open Database"}, "values": {"band_gap_by_the_optimally_tuned_hybrid_in_eV": 4.73, "excess_of_the_least_direct_gap_over_the_band_gap_by_the_optimally_tuned_hybrid_in_eV": 0, "tuned_share_of_exact_exchange_at_short_range_in_%": 32.8, "spread_of_the_Wannier_function_that_it's_tuned_on_in_Å²": 1.96}, "notes_on_the_results": {"notes": ["At long range the share is 23.4%, the inverse of the electronic permittivity, which by perturbation theory in r²SCAN is 4.27, the mean of the principal values 3.98, 4.36 and 4.48.", "In exact theory, taking an electron out of the highest filled level costs just that level's depth. A solid's bands are too spread out to show whether a hybrid obeys this, so it is asked of the function. In a cell of 66 atoms, with 0.42 eV added for the hole's periodic images, taking the electron out cost 0.08 eV more than the depth at a share of 29%, and within 0.01 eV of the depth at a share of 33%. A straight line through those gives the tuned share, 32.8%. An error of a tenth in the images' term would move that by 1.9 points.", "Band gap in the tuned hybrid, with spin–orbit coupling: 4.73 eV, direct, at Γ. Without the coupling the band gap is 4.74 eV."]}, "run_times": {"this_calculation": ["Our DFT code, r²SCAN DFPT permittivity and Born charges with their ground state (22 atoms, 21 k-points, further k-points of its own for the field's response): 15 s on 16 vCPUs (AMD EPYC).", "pydefect, image-charge correction: 2 s on 4 vCPUs (AMD EPYC).", "Our DFT code, PBE-based global hybrid single point with band energies (22 atoms, 15 k-points, bands at 5 k-points): 3.4 min on 16 vCPUs (AMD EPYC).", "Our DFT code, range-separated hybrid single point (22 atoms, 15 k-points): 91 s on 16 vCPUs (AMD EPYC).", "Our DFT code, r²SCAN+SOC single point with band energies (22 atoms, 15 k-points, with a search for the band edges over many further k-points): 42 s on 16 vCPUs (Intel Xeon).", "Our DFT code, PBE-based global hybrid+SOC single point (22 atoms, 15 k-points): 19 min on 32 vCPUs (Intel Xeon)."]}}